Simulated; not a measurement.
{"formula": "BaCu2Sb4", "space_group": "Fddd", "property": "electric field gradients and quadrupole couplings", "method": {"name": "r²SCAN+rVV10", "program": "dft", "known_error": "In our tests on 74 crystals, 83 quadrupole couplings of various elements lay typically 10% from the measured ones, and within 25% four times in five, though small ones can be far off."}, "notes": ["The gradients are for atoms at rest. Vzz is the tensor's principal value of largest size. A coupling is the size of eQVzz/h, for the isotope's tabulated quadrupole moment Q (Stone, IAEA, INDC(NDS)-0833, 2021).", "Spin–orbit coupling is left out, which can move the gradients at and beside Sb. In our tests it moved some heavy elements' by next to nothing, and Bi's in Bi₂Se₃ by over half."], "caution": "Some of these results are doubtful; see the notes after them.", "values": {"sites": {"Ba": {"Vzz_1e21_V_per_m2": 7.53, "asymmetry": 0.07, "isotope": "137Ba", "quadrupole_coupling_size_MHz": 42.9, "highest_NQR_line_MHz": 21.5}, "Cu": {"Vzz_1e21_V_per_m2": 2.23, "asymmetry": 0.17, "Vzz_axis": "along b", "isotope": "63Cu", "quadrupole_coupling_size_MHz": 11.9, "highest_NQR_line_MHz": 5.96}, "Sb": {"Vzz_1e21_V_per_m2": -32.0, "asymmetry": 0.8, "isotope": "121Sb", "quadrupole_coupling_size_MHz": 420, "highest_NQR_line_MHz": 115}}}, "structure": {"origin_choice": 2, "cell": {"a": 6.389, "b": 11.025, "c": 22.657}, "sites": [["Ba", "8a", 0.125, 0.125, 0.125], ["Cu", "16g", 0.125, 0.125, 0.4934], ["Sb", "32h", 0.0622, 0.3017, 0.5656]], "relaxed_in": "r²SCAN+rVV10", "starting_structure": "a guess, made by putting other elements into another crystal's structure, and relaxing or resizing it with learned potentials"}, "ground_state": {"method": "r²SCAN+rVV10", "program": "dft", "energy_above_hull_meV_per_atom": 98, "magnetic_order": "none"}, "notes_on_the_results": {"notes": ["By Löwdin's projections, Cu's d orbitals hold 9.77 electrons, and dxy + dx²−y² − (dxz + dyz)/2 − dz² is 0.00, with z along the axis of Vzz. These counts move charge from anions to cations, so they compare only between sites with like neighbours, and to about 0.03 electron. A positive imbalance makes Vzz more positive, but uneven p orbitals, which aren't counted, often outweigh it.", "At Ba and Sb, a coarser mesh of k-points may change the gradient by up to a quarter, or by 0.04 × 10²¹ V/m² where it is small.", "Where the asymmetry is near 1, Vzz's sign and axis say little."]}, "run_times": {"this_property": ["r²SCAN+rVV10 single point with electric field gradients, 2 runs (14 atoms): 37 s (448 k-points) and 59 s (256 k-points) on 16 vCPUs (Intel Xeon).", "r²SCAN+rVV10 single point (14 atoms, 256 k-points): 15 s on 16 vCPUs (AMD EPYC).", "Together these used 30 vCPU-minutes."]}}